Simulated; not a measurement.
{"formula": "Sr11In3Al4", "space_group": "Fm-3m", "property": "surface energy and work function", "of": {"face": "(1 1 0)", "termination": "2 In, with 2 Sr at 0.53 Å and 5 Sr at 1.41 Å beneath it as cut"}, "method": {"name": "r²SCAN on a slab", "program": "dft", "known_error": "In our r²SCAN tests on four faces of Fe and Ni, work functions were 0.25 to 1.0 eV too low, and Fe's mean surface energy matched measurement; other magnets' are untested."}, "notes": ["The slab was started in the crystal's magnetic order, and no other was tried at the face.", "The surface stress is rough: in our test on one face of a metal, it went from 0.8 to 1.9 N/m with the mesh and the thickness.", "The cut isn't flat, but goes round some atoms.", "The cut breaks 15.6 Sr–Sr (3.99 to 4.25 Å), 9.2 Sr–In (3.56 to 3.85 Å) and 3.7 Sr–Al (3.49 Å) bonds per nm², for the two new faces together.", "The slab is bare and stoichiometric. A learned potential (PET-OMat) chose its cut and starting positions, from which r²SCAN relaxed it. A reconstruction may have been missed, and no other thickness was tried."], "caution": "Some of these results are doubtful; see the notes after them.", "values": {"surface_energy_J_per_m2": 0.51, "work_function_eV": 2.76, "tensile_surface_stress_averaged_over_directions_N_per_m": 0.4, "outer_atoms_move_out_from_slab_middle_A": {"In": -0.7}}, "structure": {"cell": {"a": 17.556}, "sites": [["Sr", "4a", 0, 0, 0], ["Sr", "4b", 0.5, 0.5, 0.5], ["Sr", "32f", 0.3689, 0.3689, 0.3689], ["Sr", "48h", 0, 0.1687, 0.1687], ["In", "24e", 0.2808, 0, 0], ["Al", "32f", 0.1952, 0.1952, 0.1952]], "relaxed_in": "r²SCAN", "starting_structure": "a calculated one from the Materials Project", "slab": {"atoms": 72, "thickness_A": 12.4, "surface_cell": {"a": 12.42, "b": 17.54, "gamma": 90.0}}}, "ground_state": {"method": "r²SCAN", "program": "dft", "energy_above_hull_meV_per_atom": 4, "magnetic_order": "antiferromagnetic"}, "notes_on_the_results": {"notes": ["Relaxing forms new Sr–In bonds of 3.60 Å in place of severed ones.", "It moves Sr atoms by up to 1.2 Å, so the values are of a face that has rearranged, and may no longer end as it was cut.", "The remaining notes are on the crystal's structure and ground state.", "DFT often gives a metal weak moments that the real one lacks, so this one's may not be real."]}, "run_times": {"this_property": ["The learned potential PET-OMat, first guess at the structure, which DFT may not use (72 atoms): 11 s on 4 vCPUs (AMD EPYC).", "The learned potential PET-OMat, screening and relaxations of candidate slabs, 4 runs: from 67 s (at most 96 atoms, 1 face) to 5.5 min (at most 156 atoms, 4 faces) on 16 vCPUs, summing to 9.3 min.", "r²SCAN relaxation in a fixed cell, 2 runs (144 atoms, 6 k-points, spin-polarised, cell with vacuum): 13 min (6 steps) and 20 min (5 steps) on 32 vCPUs (AMD EPYC).", "r²SCAN relaxation in a fixed cell, 3 runs (72 atoms, 9 k-points, spin-polarised, cell with vacuum): from 3.5 min (4 steps) to 7.7 min (6 steps) on 16 vCPUs (AMD EPYC), summing to 19 min.", "r²SCAN single point, 2 runs (144 atoms, 15 k-points, spin-polarised, cell with vacuum): 25 to 66 min each on 32 vCPUs (Intel Xeon).", "r²SCAN single point, 5 runs (72 atoms, spin-polarised): from 2.8 min (100 k-points) to 12 min (20 k-points, cell with vacuum) on 16 vCPUs (AMD EPYC), summing to 35 min.", "Together these used 83 vCPU-hours.", "These runs were for 4 cuts of its faces together."]}}